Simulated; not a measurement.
{"formula": "ScHfPtZn", "space_group": "F-43m", "property": "orbital make-up of the electronic states", "method": {"name": "r²SCAN, with Löwdin's projections of the states", "program": "our DFT code", "known_error": "In our tests on 61 crystals, our DFT code and VASP agreed within 0.05 eV on a centre and 1 point on a share nine times in ten, but another choice of orbitals often changes a share by 10 to 60% of itself, and typically moves a centre by 0.1 eV, or by 0.3 for an early metal's d and 0.7 for a metal's p."}, "notes": ["Our DFT code projects the states on free atoms' orbitals, made orthogonal by Löwdin's method, and our own script averages over energy, so counts and shares are approximate.", "A shell's centre is the mean energy of the middle 80% of its filled states, over all its element's atoms, and its marks are the means around their 10% and 90% points. Its count includes its share of the bonds, so a formally empty shell has one too.", "In our tests against measurement (in arXiv:1505.05245 and arXiv:2007.11150), r²SCAN put the d states of Zn and Cd 1.6 to 3.2 eV too high.", "Energies are from the Fermi level, and states are counted down to −12 eV, or −17 for Sc 3d, Hf 5d and Zn 3d. A shell may have gaps between its marks, so its centre is a mean and needn't be a level. Weight in a distant band can pull a mark far out, and the centre too.", "Densities of states are of both spins, and are converged to about 5%, except beside narrow peaks and in dips. Those at the Fermi level are averaged over about 0.1 eV, so beside a steep edge they take in its tail.", "The rest of the states lies in shells that aren't named, such as most elements' outer s, or in no orbital, as between the atoms. Most metals' empty p shells aren't projected on, so their neighbours' counts and shares take in part of that weight.", "The d shell of Sc is wide enough to take in part of the neighbours' states, so its weight in the filled states and at the Fermi level can be too high.", "These states are calculated without spin–orbit coupling, which would split Hf 5d and Pt 5d."], "values": {"filled_shells": {"Sc 3d": {"electrons_per_atom": 1.9, "centre_eV": -2.58, "lower_mark_eV": -5.4, "upper_mark_eV": -0.3}, "Hf 5d": {"electrons_per_atom": 3.3, "centre_eV": -2.66, "lower_mark_eV": -5.6, "upper_mark_eV": -0.4}, "Pt 5d": {"electrons_per_atom": 8.9, "centre_eV": -4.15, "lower_mark_eV": -4.9, "upper_mark_eV": -2.8}, "Zn 3d": {"electrons_per_atom": 9.9, "centre_eV": -7.69, "lower_mark_eV": -7.8, "upper_mark_eV": -7.6}}, "states_at_the_fermi_level_per_eV_per_atom": 0.83, "mean_states_per_eV_per_atom_in_ranges_from_the_fermi_level": {"−1.5 to 0 eV": 0.54, "−0.3 to 0 eV": 0.61, "0 to 0.3 eV": 0.74, "0 to 1.5 eV": 0.99}, "shares_at_the_fermi_level_percent": {"Hf 5d": 38, "Sc 3d": 29, "Pt 5d": 12, "the rest": 20}, "states_at_the_fermi_level_per_eV_per_atom_of_its_element": {"Sc 3d": 0.98, "Hf 5d": 1.26, "Pt 5d": 0.4, "Zn 3d": 0.014}}, "structure": {"cell": {"a": 6.607}, "sites": [["Sc", "4a", 0, 0, 0], ["Hf", "4b", 0.5, 0.5, 0.5], ["Pt", "4c", 0.25, 0.25, 0.25], ["Zn", "4d", 0.75, 0.75, 0.75]], "relaxed_in": "r²SCAN", "starting_structure": "a calculated one from the Alexandria database"}, "ground_state": {"method": "r²SCAN", "program": "our DFT code", "energy_above_hull_meV_per_atom": 102, "magnetic_order": "none"}, "notes_on_the_results": {"notes": ["Within 1.5 eV of the Fermi level the density of states, per eV and atom and averaged over about 0.1 eV, is highest (1.40) at +0.95 eV. It stays above half of that from −0.13 to +1.33 eV. Within 1.5 eV of the Fermi level it is lowest (0.36) at −0.30 eV."]}, "run_times": {"this_property": ["Our DFT code, r²SCAN single point with density of states (4 atoms, 9×9×9 k-mesh, 17×17×17 k-mesh for the density of states): 17 s on 4 vCPUs (AMD EPYC)."]}}